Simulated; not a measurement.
{"formula": "Eu3(BO3)2", "space_group": "C2/c", "property": "phonon spectrum", "method": {"name": "harmonic phonons by finite displacements in r²SCAN", "program": "The DFT code for the forces and phonopy 4.13 for the interpolation, with our own scripts for the force constants and sums", "known_error": "In our tests of r²SCAN on magnetic insulators, mostly with a U, the highest optical frequency at Γ, without any longitudinal shift, was typically 1% from the measured one and at worst 35% (17 crystals), and the entropy, which lacks the spins' part, up to 22% too low (4)."}, "notes": ["The force constants are from frozen waves at 6 distinct wavevectors, on a superlattice that is at least 13 Å across.", "The LO–TO splitting is from Born charges and ε∞ found by perturbation theory with PBEsol+U, on the crystal as relaxed in PBEsol+U, with a U of 8.8 eV on Eu, so the longitudinal modes and the highest frequency are less sure than the rest.", "The optical frequencies at Γ are without the shift of the longitudinal modes.", "The sums over the modes are given whether or not the crystal survives to each temperature, and leave out anharmonicity, thermal expansion and the spins' part.", "An instability between the calculated wavevectors could be missed, as could a weak one to a uniform strain.", "The Debye temperature is that of a Debye spectrum with the same mean frequency, and can lie far from the usual one, which rests on the sound waves.", "The dispersion's lines are in the reciprocal axes of the conventional cell, and run from Γ up to the wave that doubles the primitive cell. A point with * is interpolated, which is least sure for the lowest branches, and can make a real mode imaginary. At ζ = 0 the longitudinal modes have their shift for that direction.", "Wavevectors q are in the reciprocal axes of the conventional cell.", "The remaining notes are on the crystal's structure and ground state.", "r²SCAN can make the volume of a compound of divalent Eu 5% too small.", "r²SCAN puts europium's filled 4f states too high, so the real gap may be much wider than r²SCAN's.", "r²SCAN can choose the wrong magnetic order, or give one to a crystal that really has none."], "caution": "The crystal's structure or ground state is in some doubt; see the notes after the results.", "values": {"has_imaginary_modes": false, "highest_frequency_cm-1": 1323, "optical_frequencies_at_gamma_cm-1": [52, 77, 85, 87, 91, 94, 106, 109, 110, 116, 124, 128, 128, 130, 142, 165, 175, 181, 184, 202, 205, 207, 208, 225, 226, 228, 234, 240, 247, 254, 261, 265, 272, 272, 275, 285, 287, 302, 305, 578, 579, 584, 587, 590, 592, 592, 596, 697, 717, 733, 748, 900, 905, 912, 914, 1204, 1206, 1212, 1219, 1228, 1232, 1235, 1242], "highest_longitudinal_frequency_at_gamma_cm-1": 1323, "frequencies_at_zone_boundary_cm-1": {"q = (1/2, 1/2, 0)": [43, 56, 64, 65, 75, 83, 84, 90, 93, 101, 103, 110, 114, 116, 123, 127, 134, 137, 168, 176, 178, 183, 200, 204, 214, 214, 225, 235, 240, 242, 245, 249, 256, 257, 260, 268, 276, 278, 287, 305, 306, 308, 577, 579, 581, 583, 593, 595, 597, 598, 706, 706, 743, 743, 905, 905, 910, 910, 1203, 1211, 1214, 1216, 1228, 1229, 1271, 1277], "q = (0, 0, 1/2)": [47, 47, 53, 53, 81, 81, 87, 87, 101, 101, 102, 102, 112, 112, 125, 125, 134, 134, 173, 173, 184, 184, 201, 201, 214, 214, 228, 228, 235, 235, 240, 240, 261, 261, 268, 268, 282, 282, 302, 302, 306, 306, 580, 580, 584, 584, 589, 589, 596, 596, 709, 709, 743, 743, 903, 903, 913, 913, 1201, 1201, 1222, 1222, 1225, 1225, 1263, 1263], "q = (1/2, 1/2, 1/2)": [52, 60, 66, 67, 72, 84, 85, 89, 95, 97, 103, 104, 115, 115, 121, 123, 131, 143, 167, 172, 182, 189, 202, 206, 215, 215, 222, 230, 238, 243, 244, 256, 256, 257, 260, 264, 280, 280, 285, 291, 308, 310, 575, 579, 582, 588, 589, 591, 597, 601, 697, 720, 736, 748, 905, 906, 909, 911, 1203, 1209, 1216, 1219, 1226, 1231, 1236, 1290], "q = (1, 0, 0)": [62, 63, 71, 72, 76, 79, 80, 83, 98, 98, 99, 109, 110, 112, 124, 127, 133, 151, 159, 172, 179, 181, 197, 200, 225, 227, 227, 232, 233, 235, 246, 249, 260, 261, 264, 270, 272, 274, 287, 291, 296, 315, 578, 579, 583, 585, 590, 594, 597, 599, 697, 718, 734, 749, 903, 907, 908, 911, 1197, 1206, 1213, 1227, 1236, 1237, 1248, 1292], "q = (1, 0, 1/2)": [64, 64, 75, 75, 78, 78, 85, 85, 87, 87, 112, 112, 113, 113, 118, 118, 150, 150, 173, 173, 182, 182, 197, 197, 220, 220, 222, 222, 238, 238, 247, 247, 257, 257, 269, 269, 276, 276, 288, 288, 298, 298, 581, 581, 584, 584, 593, 593, 595, 595, 705, 705, 744, 744, 904, 904, 911, 911, 1200, 1200, 1215, 1215, 1249, 1249, 1254, 1254]}, "dispersion_cm-1": {"(ζ, 0, 0)": {"ζ = 0": [0, 0, 0, 52, 77, 85, 88, 91, 94, 106, 110, 110, 116, 124, 128, 129, 130, 142, 165, 181, 184, 190, 202, 205, 207, 212, 225, 228, 234, 238, 247, 254, 258, 265, 272, 272, 275, 282, 287, 302, 305, 316, 579, 579, 584, 587, 591, 592, 592, 597, 707, 717, 733, 748, 900, 905, 912, 914, 1204, 1206, 1212, 1226, 1228, 1235, 1242, 1286], "ζ = 1/2*": [35, 46, 61, 74, 75, 79, 86, 86, 98, 99, 104, 106, 109, 118, 121, 129, 134, 148, 166, 177, 178, 185, 200, 200, 216, 219, 227, 232, 234, 238, 249, 252, 259, 262, 266, 272, 273, 279, 283, 298, 304, 307, 578, 581, 583, 584, 591, 594, 595, 598, 705, 711, 742, 743, 901, 905, 910, 912, 1200, 1205, 1217, 1222, 1225, 1239, 1260, 1274], "ζ = 1": [62, 63, 71, 72, 76, 79, 80, 83, 98, 98, 99, 109, 110, 112, 124, 127, 133, 151, 159, 172, 179, 181, 197, 200, 225, 227, 227, 232, 233, 235, 246, 249, 260, 261, 264, 270, 272, 274, 287, 291, 296, 315, 578, 579, 583, 585, 590, 594, 597, 599, 697, 718, 734, 749, 903, 907, 908, 911, 1197, 1206, 1213, 1227, 1236, 1237, 1248, 1292]}, "(0, ζ, 0)": {"ζ = 0": [0, 0, 0, 52, 78, 85, 87, 91, 94, 106, 109, 110, 116, 124, 128, 129, 130, 142, 165, 175, 181, 185, 202, 207, 207, 208, 225, 226, 234, 240, 247, 254, 261, 261, 272, 272, 274, 285, 287, 297, 302, 346, 579, 579, 587, 588, 589, 592, 593, 596, 697, 717, 733, 748, 900, 905, 912, 914, 1204, 1212, 1219, 1228, 1228, 1232, 1235, 1322], "ζ = 1/2*": [39, 48, 60, 75, 78, 87, 89, 92, 93, 93, 98, 107, 110, 117, 124, 131, 134, 136, 162, 175, 178, 186, 200, 204, 209, 222, 224, 226, 236, 239, 245, 254, 259, 262, 265, 269, 271, 286, 287, 294, 302, 327, 576, 577, 580, 588, 589, 598, 598, 599, 697, 717, 733, 748, 902, 908, 908, 913, 1202, 1210, 1212, 1218, 1226, 1245, 1246, 1303], "ζ = 1": [62, 63, 71, 72, 76, 79, 80, 83, 98, 98, 99, 109, 110, 112, 124, 127, 133, 151, 159, 172, 179, 181, 197, 200, 225, 227, 227, 232, 233, 235, 246, 249, 260, 261, 264, 270, 272, 274, 287, 291, 296, 315, 578, 579, 583, 585, 590, 594, 597, 599, 697, 718, 734, 749, 903, 907, 908, 911, 1197, 1206, 1213, 1227, 1236, 1237, 1248, 1292]}, "(0, 0, ζ)": {"ζ = 0": [0, 0, 0, 52, 77, 85, 87, 91, 94, 106, 110, 110, 116, 124, 128, 129, 130, 142, 165, 181, 184, 184, 202, 205, 207, 214, 225, 228, 234, 235, 247, 251, 254, 265, 272, 272, 275, 276, 287, 302, 305, 339, 579, 579, 584, 587, 592, 592, 592, 597, 706, 717, 733, 748, 900, 905, 912, 914, 1204, 1206, 1212, 1225, 1228, 1235, 1242, 1290], "ζ = 1/4*": [24, 27, 52, 61, 66, 85, 85, 91, 93, 94, 107, 113, 115, 124, 125, 130, 130, 138, 167, 179, 184, 185, 200, 204, 208, 216, 226, 230, 232, 234, 245, 247, 256, 266, 267, 269, 280, 280, 293, 298, 306, 328, 579, 580, 582, 586, 586, 593, 595, 597, 706, 714, 737, 746, 901, 905, 912, 914, 1203, 1203, 1216, 1224, 1228, 1228, 1249, 1280], "ζ = 1/2": [47, 47, 53, 53, 81, 81, 87, 87, 101, 101, 102, 102, 112, 112, 125, 125, 134, 134, 173, 173, 184, 184, 201, 201, 214, 214, 228, 228, 235, 235, 240, 240, 261, 261, 268, 268, 282, 282, 302, 302, 306, 306, 580, 580, 584, 584, 589, 589, 596, 596, 709, 709, 743, 743, 903, 903, 913, 913, 1201, 1201, 1222, 1222, 1225, 1225, 1263, 1263]}}, "density_of_states": {"bin_width_cm-1": 100, "percent_of_modes": [15, 19, 26, 3, 0, 12, 1, 5, 0, 6, 0, 0, 12, 0]}, "mean_frequency_cm-1": 433, "mean_frequency_by_element_cm-1": {"Eu": 109, "B": 876, "O": 447}, "debye_temperature_of_the_mean_frequency_K": 830, "widest_gap_cm-1": 282, "branch_groups": [{"branches": 18, "range_cm-1": [0, 152], "kinetic_energy_percent": {"Eu": 90}}, {"branches": 24, "range_cm-1": [159, 346], "kinetic_energy_percent": {"O": 84}}, {"branches": 8, "range_cm-1": [575, 601], "kinetic_energy_percent": {"O": 92}}, {"branches": 2, "range_cm-1": [697, 726], "kinetic_energy_percent": {"B": 78, "O": 22}}, {"branches": 2, "range_cm-1": [733, 749], "kinetic_energy_percent": {"B": 78, "O": 22}}, {"branches": 4, "range_cm-1": [900, 915], "kinetic_energy_percent": {"O": 100}}, {"branches": 8, "range_cm-1": [1197, 1323], "kinetic_energy_percent": {"B": 75, "O": 25}}], "zero_point_energy_meV_per_atom": 80.5, "vibrational_free_energy_meV_per_atom": {"50 K": 80, "100 K": 78, "200 K": 66, "298 K": 47, "600 K": -46, "1000 K": -220}, "vibrational_entropy_J_per_K_mol_atoms": {"50 K": 2.3, "100 K": 7.0, "200 K": 15.5, "298 K": 22.0, "600 K": 35.9, "1000 K": 47.6}, "isochoric_heat_capacity_J_per_K_mol_atoms": {"50 K": 4.4, "100 K": 9.6, "200 K": 14.8, "298 K": 17.6, "600 K": 21.9, "1000 K": 23.7}, "isochoric_specific_heat_at_298_K_J_per_g_K": 0.338, "mean_on_site_force_constant_N_per_m": {"Eu": 129, "B": 587, "O": 277}, "rms_displacement_along_one_axis_at_298_K_Å": {"Eu": 0.085, "B": 0.085, "O": 0.101}, "rms_displacement_along_one_axis_at_0_K_Å": {"Eu": 0.035, "B": 0.054, "O": 0.061}, "rms_displacement_by_axis_at_298_K_Å": {"Eu": {"a": 0.088, "b": 0.079, "c": 0.09}, "B": {"a": 0.088, "b": 0.076, "c": 0.093}, "O": {"a": 0.109, "b": 0.084, "c": 0.113}}}, "structure": {"cell": {"a": 9.663, "b": 9.057, "c": 6.851, "beta": 99.03}, "sites": [["Eu", "4e", 0, 0.1155, 0.25], ["Eu", "8f", 0.187, 0.4381, 0.0669], ["B", "8f", 0.1375, 0.2432, 0.6261], ["O", "8f", 0.0461, 0.3267, 0.4952], ["O", "8f", 0.1374, 0.0905, 0.6127], ["O", "8f", 0.2353, 0.3124, 0.7663]], "relaxed_in": "r²SCAN", "starting_structure": "a measured one from the Crystallography Open Database"}, "ground_state": {"method": "r²SCAN", "program": "dft", "energy_above_hull_meV_per_atom": 4, "magnetic_order": "ferromagnetic"}, "notes_on_the_results": {"notes": ["The zone's boundary is listed only where a wave doubles the cell. The softest mode there has 84% of its kinetic energy on Eu and 14% on O, and moves the atoms mostly along c.", "The forces are those of its calculated ferromagnetic order at 0 K.", "The remaining notes are on the crystal's structure and ground state.", "The crystal's relaxation began in space group R-3c with 22 atoms in the primitive cell, and didn't keep that symmetry.", "Going by its formulas, the lowest mixture of competing phases holds more trivalent Eu than the crystal does. r²SCAN binds that ion too weakly, and so puts the crystal too low against that mixture."]}, "run_times": {"this_property": ["r²SCAN single point, 152 runs (spin-polarised): from 38 s (22 atoms, 192 k-points) to 4.1 min (44 atoms, 96 k-points) on 16 vCPUs (AMD EPYC), summing to 6.8 h.", "PBEsol+U single point, 3 runs (spin-polarised): from 15 s (44 atoms, 20 k-points) to 32 s (44 atoms, 72 k-points) on 16 vCPUs (AMD EPYC), summing to 63 s.", "PBEsol+U relaxation (44 atoms, 20 k-points, spin-polarised, 6 steps): 36 s on 16 vCPUs (AMD EPYC).", "PBEsol+U single point with band energies, 2 runs (22 atoms, 147 k-points, spin-polarised): 14 s (bands at 5 k-points) and 31 s (bands at 77 k-points) on 16 vCPUs (AMD EPYC).", "PBEsol+U DFPT permittivity and Born charges with their ground state (22 atoms, 48 k-points, further k-points of its own for the field's response, spin-polarised): 75 s on 16 vCPUs (AMD EPYC).", "phonopy, phonon spectrum and thermal properties from given force constants (22 atoms): 7 s on 4 vCPUs (AMD EPYC).", "phonopy, phonon density of states from given force constants (22 atoms): 4 s on 4 vCPUs (AMD EPYC).", "phonopy, phonon dispersion from given force constants (22 atoms): 2 s on 4 vCPUs (AMD EPYC).", "Together these used 110 vCPU-hours."]}}